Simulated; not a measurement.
{"formula": "SrSe", "space_group": "Fm-3m", "property": "point defect", "of": {"defect": "N on Se's site"}, "method": {"name": "HSE06 supercell at one k-point, with the atoms held where r²SCAN+rVV10 left them after a search in PBEsol, and corrected for its size", "program": "VASP 6.6.1, with our DFT code for the band gap and the permittivities, and pydefect 0.10.1 for the correction"}, "notes": ["Charges from +3 to −1 were calculated, in a supercell of 54 atoms whose images lie 13.2 Å apart. There, at one mean-value k-point, away from Γ, VASP relaxed 19 defect structures with PBEsol, and then, with r²SCAN+rVV10, the best at each charge that the defect held. A relaxation stops, often at its first step in the second functional, once it is predicted to gain under 4 meV more in the first or 8 meV in the second, and that gain is counted. One that runs out of steps may have up to 50 meV left. The size correction (after Kumagai and Oba) uses a static permittivity of 10.2.", "The remaining notes are on the crystal's structure and ground state.", "The gap in r²SCAN+rVV10 is typically 20 to 30% too narrow, by our tests."], "caution": "Some of these results are doubtful; see the notes after them.", "structure": {"cell": {"a": 6.243}, "sites": [["Sr", "4a", 0, 0, 0], ["Se", "4b", 0.5, 0.5, 0.5]], "relaxed_in": "r²SCAN+rVV10", "starting_structure": "a measured one from the Crystallography Open Database"}, "values": {"host_band_gap_eV": 3.06, "stable_charges": [2, 1, 0, -1], "transition_levels": [{"charges": "+2/+1", "above_valence_band_eV": 0.55, "below_conduction_band_eV": 2.51}, {"charges": "+1/0", "above_valence_band_eV": 0.67, "below_conduction_band_eV": 2.4}, {"charges": "0/-1", "above_valence_band_eV": 1.52, "below_conduction_band_eV": 1.55}]}, "ground_state": {"method": "r²SCAN+rVV10", "program": "our DFT code", "energy_above_hull_meV_per_atom": 0, "magnetic_order": "none"}, "notes_on_the_results": {"notes": ["VASP then ran HSE06 on four of the defect's structures and on the perfect cell, with the atoms held. Those are the states that were stable in r²SCAN or might become so, and the hybrid hasn't tested any other charge. The valence-band top is the perfect cell's highest level, moved by r²SCAN's step from its k-point to the true top, and the gap of 3.1 eV is HSE06's by our DFT code.", "As the Fermi level rises through the gap, the defect's charge goes from +2 to +1, then 0, then −1. (+2/+1) lies 0.55 eV above the valence-band top and 2.51 eV below the conduction-band bottom. (+1/0) lies 0.67 eV above the valence-band top and 2.40 eV below the conduction-band bottom. (0/−1) lies 1.52 eV above the valence-band top and 1.55 eV below the conduction-band bottom.", "Counting from the valence-band top, the study from r²SCAN+rVV10's energies, in the same gap, has (+2/+1) at 0.33 eV; (+1/0) at 0.48 eV; (0/−1) at 1.42 eV.", "At a charge of −1, it has 6 Sr at 2.76 to 2.80 Å, where Se had 6 Sr at 3.12 Å. At a charge of 0, with one unpaired electron and 94% of the atoms' spin on one N, it has 6 Sr at 2.92 to 2.96 Å, where Se had 6 Sr at 3.12 Å. At a charge of +1, with two unpaired electrons and 94% of the atoms' spin on one N, it has 6 Sr at 3.10 to 3.20 Å, where Se had 6 Sr at 3.12 Å. At a charge of +2, with one unpaired electron and 81% of the atoms' spin on one N, it has 1 Se at 1.86 Å and 2 Sr at 2.47 Å, where Se had 6 Sr at 3.12 Å (of which 4 Sr are now 3.86 to 5.33 Å away), and lies 2.4 Å off the site.", "Each charge's spin was chosen at a k-point that splits degenerate levels, and in PBEsol unless another came close there, so a higher one may be the true one. At a charge of +2 it has moved so far that it is really an interstitial beside a vacancy. Only the nearest neighbours are listed, so longer bonds may be left out.", "The charge +1 is stable by only 0.06 eV, which is within this method's error, so it may not be stable at all. HSE06 often makes so wide a gap too narrow, by a few tenths of an eV or, in the widest, by over 2 eV, so levels may lie further from one edge or both than is given, and one just inside the true gap may be missed."], "on_the_method": {"known_error": "Only two deep acceptors' levels were checked, which were 0.06 and 0.13 eV deeper than measured."}}, "run_times": {"this_property": ["Our DFT code, r²SCAN single point, 2 runs (2 atoms): 4 s (5×5×5 k-mesh) and 5 s (9×9×9 k-mesh) on 4 vCPUs (AMD EPYC).", "Our DFT code, r²SCAN single point with band energies, 2 runs (2 atoms, 5×5×5 k-mesh): 3 s (bands at 6 k-points) and 5 s (bands at 46 k-points) on 4 vCPUs (AMD EPYC).", "Our DFT code, HSE06 single point with band energies (2 atoms, 5×5×5 k-mesh, bands at 1 k-point): 9 s on 16 vCPUs (Intel Xeon).", "Our DFT code, r²SCAN single point with band energies (2 atoms, 7×7×7 k-mesh, bands at 4 k-points): 6 s on 4 vCPUs (Intel Xeon).", "Our DFT code, r²SCAN DFPT Γ-point phonons, permittivity and Born charges with their ground state (2 atoms, 5×5×5 k-mesh, further k-points of its own for the field's response): 25 s on 4 vCPUs (Intel Xeon).", "pydefect, finite-size charge corrections, 24 runs: 2 to 3 s each on 4 vCPUs (AMD EPYC), summing to 55 s.", "Its runs, timed or not, include those on the perfect crystal, and the semilocal search for the defect's structures."]}}